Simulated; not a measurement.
{"formula": "LaMoO4Br", "space_group": "Pc", "property": "band gap under pressure", "method": {"name": "r²SCAN, from cells of slightly less and more volume with the shape and atoms relaxed, at 0 K", "program": "dft", "known_error": "In our tests of r²SCAN on nine mostly stiff crystals without moments, the gap's dE/d ln V was on average 1.0 eV from the measured one and its dE/dP 7 meV per GPa, though a soft crystal's error per GPa can be many times that."}, "notes": ["The remaining notes are on the crystal's structure and ground state.", "The gap in r²SCAN is typically 20 to 30% too narrow, by our tests."], "values": {"gap_slope_with_pressure_meV_per_GPa": 45.1, "gap_slope_with_log_volume_eV": -3.12, "least_direct_gap_slope_with_log_volume_eV": -3.12, "hydrostatic_bulk_modulus_GPa": 69.1}, "structure": {"cell": {"a": 9.854, "b": 5.863, "c": 8.11, "beta": 90.06}, "sites": [["La", "2a", 0, 0.0457, 0], ["La", "2a", 0.4366, 0.4533, 0.2489], ["Mo", "2a", 0.5788, 0.0029, 0.0353], ["Mo", "2a", 0.8578, 0.4933, 0.7851], ["O", "2a", 0.4915, 0.2673, 0.52], ["O", "2a", 0.4952, 0.261, 0.9701], ["O", "2a", 0.5677, 0.0612, 0.2484], ["O", "2a", 0.6839, 0.491, 0.7425], ["O", "2a", 0.7527, 0.0147, 0.4951], ["O", "2a", 0.8683, 0.4372, 0.9985], ["O", "2a", 0.9411, 0.2327, 0.2703], ["O", "2a", 0.9456, 0.239, 0.7211], ["Br", "2a", 0.1903, 0.4985, 0.9974], ["Br", "2a", 0.2462, 0.0009, 0.2475]], "relaxed_in": "r²SCAN", "starting_structure": "a calculated one from the Materials Project"}, "ground_state": {"method": "r²SCAN", "program": "dft", "energy_above_hull_meV_per_atom": 0, "band_gap_eV": 2.35, "magnetic_order": "none"}, "notes_on_the_results": {"notes": ["With 2% less and more volume (steps of 0.02 in ln V), and the shape and atoms relaxed, the pressure changes by +1.46 and −1.31 GPa, which is a bulk modulus of 69.1 GPa. Each 1% of volume changes a by 0.34%, b by 0.45% and c by 0.21%, and the angles too.", "The r²SCAN gap changes by +61 meV when squeezed and by −64 meV when stretched, so dE/d ln V is −3.12 eV and dE/dP is 45.1 meV per GPa.", "The gap stays direct, so the least direct gap has nearly the same slope."]}, "run_times": {"this_property": ["r²SCAN relaxation in a fixed cell, 9 runs (28 atoms, 90 k-points): from 40 s (3 steps) to 83 s (6 steps) on 16 vCPUs (AMD EPYC), summing to 9.1 min.", "r²SCAN single point with band energies, 3 runs (28 atoms, 24 k-points, bands at 36 k-points): 18 to 19 s each on 16 vCPUs (AMD EPYC), summing to 56 s.", "Together these used 2.7 vCPU-hours."]}}